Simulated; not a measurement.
{"formula": "RbKSnS3", "space_group": "P-1", "property": "spin–orbit splittings at the band edges", "method": {"name": "r²SCAN with spin–orbit coupling", "program": "dft", "known_error": "In our tests on 11 semiconductors with no atom heavier than tellurium, r²SCAN's split-off energies were typically 5% under the measured ones (in Carrier and Wei, arXiv:cond-mat/0403409), while its gaps are usually too narrow, and its spin splittings have had only one test against measurement (Sakano et al., arXiv:1205.3005)."}, "notes": ["The bands, and so the gap, were made self-consistent with spin–orbit coupling, with no atom moved.", "The crystal has an inversion, which with time reversal keeps every level twofold, so no band's spins are split.", "Coordinates of k are in the reciprocal axes of the conventional cell.", "The remaining notes are on the crystal's structure and ground state.", "The gap in r²SCAN+rVV10 is typically 20 to 30% too narrow, by our tests."], "values": {"r²SCAN_gap_without_the_coupling_eV": 2.79, "r²SCAN_gap_with_the_coupling_eV": 2.79, "valence_top_at": "near k = (0.04, 0.25, 0.33)", "conduction_bottom_at": "Γ", "valence_spin_splitting_meV": 0, "valence_spin_splitting_coefficient_α_eV_Å": 0, "conduction_spin_splitting_meV": 0, "conduction_spin_splitting_coefficient_α_eV_Å": 0}, "structure": {"cell": {"a": 6.809, "b": 7.551, "c": 8.278, "alpha": 75.75, "beta": 72.46, "gamma": 66.35}, "sites": [["Rb", "2i", 0.1491, 0.4615, 0.1909], ["K", "2i", 0.416, 0.7942, 0.3706], ["Sn", "2i", 0.1452, 0.9335, 0.8041], ["S", "2i", 0.1375, 0.175, 0.5645], ["S", "2i", 0.2297, 0.0404, 0.0286], ["S", "2i", 0.3449, 0.6056, 0.7701]], "relaxed_in": "r²SCAN+rVV10", "starting_structure": "a calculated one from the Open Quantum Materials Database"}, "ground_state": {"method": "r²SCAN+rVV10", "program": "dft", "energy_above_hull_meV_per_atom": 0, "magnetic_order": "none"}, "notes_on_the_results": {"notes": ["Without the coupling, neither edge is a threefold level that lies clear of the other bands, so no split-off energy is given."]}, "run_times": {"this_property": ["r²SCAN single point (12 atoms, 36 k-points): 11 s on 4 vCPUs (Intel Xeon).", "r²SCAN single point (12 atoms, 120 k-points): 9 s on 16 vCPUs (Intel Xeon).", "r²SCAN single point with band energies, 3 runs (12 atoms, 36 k-points): from 6 s (bands at 105 k-points) to 12 s (bands at 30 k-points) on 16 vCPUs (Intel Xeon), summing to 25 s.", "r²SCAN+SOC single point with band energies (12 atoms, 36 k-points, with a search for the band edges over many further k-points): 19 s on 16 vCPUs (Intel Xeon).", "Together these used 15 vCPU-minutes."]}}